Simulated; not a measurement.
{"formula": "Rb3Ce3MgSe8", "space_group": "R-3m", "property": "Bader charges", "method": {"name": "r²SCAN+rVV10, with Bader's analysis of the density", "program": "our DFT code", "known_error": "In our tests on over 100 crystals, our DFT code's and VASP's mean charges of an element differed by 0.01 e in the median, and by about 0.3 e at most, in perchlorates, where our DFT code's match a calculation with all the electrons."}, "notes": ["A Bader charge is not an oxidation state: in a salt it's usually smaller, and in an alloy it also counts how the atoms share the space.", "Our own script averages the atoms' charges, and gives any maximum of the density on a bond between two like atoms of a non-metal or metalloid to those atoms.", "Electrons between the atoms, as in an electride, count as an atom's unless the density has a maximum there.", "The remaining notes are on the crystal's structure and ground state.", "r²SCAN leaves the 4f electron of trivalent Ce at the Fermi level, which can make an insulator a metal. A partly filled 4f shell has several states in r²SCAN, and a calculation can end in one that is up to 0.1 eV per atom above the lowest.", "r²SCAN+rVV10 can give a metal moments that are too large, or that the real one lacks, and can choose the wrong order."], "caution": "The crystal's structure or ground state is in some doubt; see the notes after the results.", "structure": {"cell": {"a": 8.407, "c": 23.943}, "sites": [["Rb", "9d", 0.5, 0, 0.5], ["Ce", "9e", 0.5, 0, 0], ["Mg", "3a", 0, 0, 0], ["Se", "6c", 0, 0, 0.2661], ["Se", "18h", 0.1642, 0.8358, 0.0633]], "relaxed_in": "r²SCAN+rVV10", "starting_structure": "a calculated one from the Alexandria database"}, "values": {"mean_charges_e": {"Rb": 0.8, "Ce": 1.87, "Mg": 1.69, "Se": -1.21}, "mean_basin_volumes_Å3": {"Rb": 29.2, "Ce": 20.0, "Mg": 6.6, "Se": 39.7}}, "ground_state": {"method": "r²SCAN+rVV10", "program": "our DFT code", "energy_above_hull_meV_per_atom": 66, "magnetic_order": "ferromagnetic", "kind_of_order_is_decided_in_this_method": false}, "notes_on_the_results": {"notes": ["The basins leave out 3% of the cell, where the density is under 0.001 electrons per bohr³.", "The remaining notes are on the crystal's structure and ground state.", "The magnetic order is undecided, since the lowest states are too close to rank with confidence.", "The ground state's Fermi level lies less than 0.1 eV above a gap of about 0.7 eV, with 1 electron between them for every 15 atoms, and less than 0.1 eV below a gap of about 0.4 eV, with 2 holes between them for every 15 atoms."]}, "run_times": {"this_property": ["Our DFT code, r²SCAN+rVV10 single point with Bader charges (15 atoms, 6×6×6 k-mesh, spin-polarised): 4.9 min on 16 vCPUs (Intel Xeon)."]}}